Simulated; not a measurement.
{"material": "amorphous SiO₂/largely crystalline HfO₂ with an oxide layer of 50% Al and 50% Be, at 3.6×10¹⁴ cations/cm²", "family": "thinner and thicker dipole layers between amorphous silica and largely crystalline hafnia", "design": {"dopant": "Be", "codopant": "Al", "share": 50, "cations": 4}, "added_cations_1e14_per_cm2": {"Al": 1.81, "Be": 1.81}, "method": "Learned potentials made this structure. NEP89 quenched the two films, and PET-MAD relaxed them, and then, with every mass set to 25 u, melted the middle of the stack at 5000 K, held it at 3200 K for 4.5 ps, cooled it to 1400 K in 9 ps and then to 100 K, and relaxed it. r²SCAN at 500 eV (PAW, Γ point, dipole correction) then relaxed it for up to 12 steps, towards 0.12 eV/Å. Atoms tagged 0 stayed where the potentials put them, and those tagged 2 moved as one body. The undoped stacks' and crystalline oxides' values were calculated beforehand in the DFT code, with the same PAW files. A threshold shift is the vacuum step of a blank, which is the same stack with a layer of HfO₂, less this stack's. The blank's layer has as many cations as this one. What HSE06 adds to the blank is taken from a blank with eight. No cell was tested for whether bonds still join the silica to the hafnia.", "check_against_measurements": "At this dose the method failed its check. With La, Al and Y, mean shifts from the blank were 0.165 V off, where predicting no shift gives 0.166, though the three came out in the measured order. From the stack with no layer, which wasn't the check's zero, they were 0.05 V off. The measured values were interpolated or scaled from other doses, and the other elements and quantities are unchecked at this one. Measured with Al alone, in other stacks: +40 mV for each 10¹⁴/cm² (Suarez-Segovia et al., IEEE Electron Device Letters), and +0.12 V for 0.56 nm of its oxide (Zheng et al., IEEE Transactions on Electron Devices, 2022). No measured shift was compared for Be.", "limits": "There is no silicon channel, gate metal or fixed charge, and the layer was put at the interface by hand. The potentials have no explicit long-range electrostatics. PET-MAD's energies favour large dipoles more than r²SCAN's do, so it probably exaggerates differences between layers. The slab's free faces can set its gap. The melt's height is fixed by an assumed volume for each oxide, which the added thickness mostly repeats.", "note": "This is one small glass. Its step scatters from glass to glass by 0.6 to 1.2 V, depending on the layer, so only the mean of many is a prediction. A state's shares are as the DFT code divides it among the atoms, and another division would give other shares.", "zero_of_the_shifts": "The blank only adds HfO₂ to HfO₂, which should shift nothing, yet its vacuum step lies 0.21 ± 0.05 V from that of the stack with no layer, for an unknown cause. So the zero of these shifts is unsure by about that much, and those from the blank were mostly more negative than the measured ones.", "threshold_shift_of_all_cells_V": {"mean": 0.135, "standard_error": 0.071, "cells": 126, "mean_from_the_stack_with_no_layer": 0.341}, "r2SCAN": {"vacuum_step_hafnia_less_silica_eV": -2.053, "slab_gap_eV": 3.949, "highest_filled_state_shares": {"Si": 0.03, "O": 0.95, "Hf": 0.0, "Be": 0.02, "Al": 0.0}, "lowest_empty_state_shares": {"Si": 0.01, "O": 0.4, "Hf": 0.59, "Be": 0.0, "Al": 0.0}, "threshold_shift_V": 0.696, "largest_force_left_eV_per_angstrom": 0.092, "dopants": {"Al": {"effective_coordination_number": 3.71, "oxygen_bond_angstrom": 1.776, "share_of_its_oxygens_on_Si": 0.75, "share_of_its_oxygens_on_Hf": 0.5}, "Be": {"effective_coordination_number": 2.72, "oxygen_bond_angstrom": 1.52, "share_of_its_oxygens_on_Si": 1.0, "share_of_its_oxygens_on_Hf": 0.17}}, "Si_O_Si_bridges": 36, "oxygens_on_one_Si": 25, "O_O_bonds": 0}, "structure_from_the_learned_potentials": {"cell_angstrom": [10.5, 10.5, 27.0], "elements": "Si Si O O O O Si Si O Si Si Si O O Si O O O O O Si Si Si O Si Si O O Si Si O Si O O O O O Si Si O O O O O O O O O O O Si O Si O O O Si O O O Si O O O O O O O O Si Si O O O O O O O O Hf Hf O Hf Hf O O Hf O O Hf Hf O O O Hf O O O O O O O Hf O O Hf Hf Hf Hf O O Hf Hf O O O Hf Hf O O O O O O Hf O O Hf Hf O O O O Hf O O Hf O O O Hf O Hf O Be O O Al O O O Al Be", "tags": "010100010111011111010101011000001110111100011011101101011010000110011010122222112222222112211212121211111112222112212221112122121212211111221111111111111", "positions_angstrom": [[0.085, 1.847, 6.187], [1.046, 8.165, 9.23], [5.733, 1.923, 8.849], [10.028, 0.291, 11.799], [9.48, 2.924, 5.556], [9.494, 8.159, 6.127], [8.336, 3.964, 6.182], [2.67, 9.671, 11.452], [6.788, 7.422, 5.897], [0.574, 1.189, 12.624], [4.69, 4.62, 13.334], [2.213, 0.638, 17.866], [6.843, 3.628, 5.608], [0.032, 4.023, 14.54], [5.322, 9.253, 10.26], [1.0, 6.441, 13.889], [5.779, 8.395, 11.606], [7.957, 8.133, 15.819], [8.656, 5.58, 6.078], [8.785, 8.699, 10.874], [0.212, 9.227, 6.478], [0.328, 4.034, 11.187], [4.4, 2.756, 8.454], [5.52, 3.668, 14.448], [8.275, 7.118, 6.559], [8.704, 7.404, 9.77], [3.167, 8.571, 12.503], [4.267, 8.167, 5.115], [3.259, 9.254, 5.866], [3.869, 7.798, 8.234], [1.657, 8.867, 5.754], [5.261, 3.991, 5.869], [7.676, 2.128, 13.781], [9.986, 5.03, 12.173], [1.495, 9.088, 10.518], [4.216, 2.88, 5.244], [6.876, 1.868, 11.24], [6.884, 1.296, 9.761], [7.622, 6.838, 14.9], [2.204, 0.633, 12.262], [1.594, 2.156, 5.638], [10.28, 0.24, 5.991], [2.362, 7.375, 8.662], [4.945, 7.967, 9.393], [2.669, 9.461, 18.238], [8.092, 7.309, 8.179], [5.574, 5.372, 12.243], [7.721, 6.447, 10.612], [3.704, 3.241, 9.779], [3.715, 9.208, 7.436], [6.82, 2.767, 14.936], [10.326, 7.146, 9.587], [5.203, 6.975, 5.794], [9.668, 8.978, 13.624], [8.313, 3.641, 7.763], [6.516, 10.166, 9.749], [9.052, 9.548, 12.251], [0.012, 2.103, 7.788], [1.773, 4.633, 10.918], [4.516, 6.73, 7.234], [3.172, 1.799, 5.915], [5.078, 5.465, 5.169], [3.427, 1.845, 7.526], [0.605, 2.654, 12.045], [9.93, 3.61, 9.891], [3.462, 0.288, 5.358], [4.916, 3.97, 7.481], [3.776, 3.489, 12.48], [8.373, 1.496, 9.144], [9.313, 2.744, 8.656], [10.258, 5.395, 13.742], [0.502, 9.185, 8.096], [0.441, 5.846, 17.794], [4.299, 4.216, 20.072], [1.822, 2.46, 21.83], [4.631, 5.965, 21.884], [9.881, 2.458, 21.884], [1.823, 5.963, 21.83], [8.844, 0.682, 16.092], [10.415, 9.744, 15.437], [3.188, 9.462, 20.357], [7.071, 9.464, 21.828], [5.776, 7.711, 21.458], [0.525, 4.207, 21.459], [4.299, 0.713, 20.073], [1.771, 7.713, 19.871], [0.524, 7.709, 21.458], [4.981, 0.612, 13.033], [2.946, 4.234, 16.313], [0.527, 0.708, 21.459], [8.439, 9.461, 20.356], [3.991, 5.763, 14.324], [4.638, 8.734, 14.832], [9.551, 0.71, 20.072], [4.066, 2.492, 16.321], [7.022, 7.709, 19.871], [2.724, 2.294, 18.169], [1.822, 9.46, 21.83], [0.943, 0.577, 16.908], [7.073, 5.964, 21.831], [6.61, 5.977, 15.907], [6.028, 9.756, 17.257], [2.538, 7.61, 14.175], [5.172, 7.425, 17.49], [0.086, 8.427, 16.863], [1.46, 7.476, 17.805], [4.36, 5.783, 16.497], [3.188, 5.964, 20.357], [5.774, 0.711, 21.459], [4.63, 9.461, 21.883], [7.069, 2.46, 21.828], [4.229, 9.116, 16.724], [7.166, 7.845, 17.66], [9.882, 5.959, 21.881], [1.771, 4.212, 19.874], [7.589, 10.225, 12.741], [8.438, 2.458, 20.358], [8.439, 5.959, 20.356], [4.628, 2.465, 21.885], [8.307, 9.444, 18.282], [0.082, 3.138, 17.223], [2.89, 7.387, 16.252], [9.549, 4.207, 20.073], [7.982, 2.495, 18.248], [3.189, 2.464, 20.356], [7.021, 0.711, 19.872], [6.098, 1.778, 16.057], [5.774, 4.213, 21.46], [9.868, 2.501, 15.576], [7.019, 4.213, 19.874], [3.648, 0.578, 16.885], [1.771, 0.714, 19.872], [9.55, 7.71, 20.069], [7.266, 4.303, 17.647], [0.268, 1.144, 14.213], [7.974, 3.55, 15.822], [7.484, 0.638, 17.544], [1.724, 9.248, 14.783], [4.3, 7.713, 20.07], [9.881, 9.459, 21.883], [1.57, 4.257, 17.803], [8.046, 6.039, 18.219], [5.798, 9.384, 13.36], [3.065, 5.896, 18.257], [3.079, 3.89, 10.939], [3.216, 2.03, 14.688], [5.323, 4.124, 17.31], [3.64, 1.739, 13.066], [3.967, 10.107, 10.571], [8.885, 6.004, 14.38], [6.897, 7.411, 13.533], [6.59, 6.716, 11.882], [7.289, 1.322, 12.542]]}, "structure_after_r2SCAN": {"cell_angstrom": [10.5, 10.5, 27.0], "elements": "Si Si O O O O Si Si O Si Si Si O O Si O O O O O Si Si Si O Si Si O O Si Si O Si O O O O O Si Si O O O O O O O O O O O Si O Si O O O Si O O O Si O O O O O O O O Si Si O O O O O O O O Hf Hf O Hf Hf O O Hf O O Hf Hf O O O Hf O O O O O O O Hf O O Hf Hf Hf Hf O O Hf Hf O O O Hf Hf O O O O O O Hf O O Hf Hf O O O O Hf O O Hf O O O Hf O Hf O Be O O Al O O O Al Be", "tags": "010100010111011111010101011000001110111100011011101101011010000110011010122222112222222112211212121211111112222112212221112122121212211111221111111111111", "positions_angstrom": [[0.085, 1.847, 6.187], [1.014, 8.118, 9.188], [5.733, 1.923, 8.849], [10.035, 0.227, 11.701], [9.48, 2.924, 5.556], [9.494, 8.159, 6.127], [8.336, 3.964, 6.182], [2.611, 9.527, 11.38], [6.788, 7.422, 5.897], [0.612, 1.079, 12.529], [4.657, 4.432, 13.157], [2.112, 0.296, 17.782], [6.843, 3.628, 5.608], [-0.007, 3.821, 14.49], [5.314, 9.224, 10.288], [0.945, 6.253, 13.89], [5.771, 8.349, 11.625], [7.744, 7.96, 15.626], [8.656, 5.58, 6.078], [8.808, 8.622, 10.777], [0.212, 9.227, 6.478], [0.34, 3.968, 11.178], [4.4, 2.756, 8.454], [5.638, 3.526, 14.141], [8.275, 7.118, 6.559], [8.711, 7.317, 9.727], [2.975, 8.304, 12.325], [4.267, 8.167, 5.115], [3.259, 9.254, 5.866], [3.869, 7.798, 8.234], [1.657, 8.867, 5.754], [5.261, 3.991, 5.869], [7.833, 1.942, 13.75], [9.932, 4.89, 12.168], [1.391, 9.077, 10.456], [4.216, 2.88, 5.244], [6.863, 1.772, 11.28], [6.871, 1.275, 9.764], [7.522, 6.589, 14.786], [2.21, 0.474, 12.22], [1.594, 2.156, 5.638], [10.28, 0.24, 5.991], [2.362, 7.375, 8.662], [4.941, 7.938, 9.408], [2.545, 9.116, 18.103], [8.092, 7.309, 8.179], [5.365, 5.289, 12.01], [7.715, 6.361, 10.556], [3.665, 3.221, 9.754], [3.715, 9.208, 7.436], [6.793, 2.578, 14.777], [10.332, 7.046, 9.523], [5.203, 6.975, 5.794], [9.822, 8.798, 13.464], [8.313, 3.641, 7.763], [6.489, 10.149, 9.755], [9.145, 9.424, 12.148], [0.012, 2.103, 7.788], [1.778, 4.611, 10.976], [4.516, 6.73, 7.234], [3.172, 1.799, 5.915], [5.078, 5.465, 5.169], [3.427, 1.845, 7.526], [0.657, 2.549, 11.967], [9.951, 3.6, 9.872], [3.462, 0.288, 5.358], [4.916, 3.97, 7.481], [3.752, 3.256, 12.386], [8.364, 1.508, 9.166], [9.313, 2.744, 8.656], [10.212, 5.215, 13.735], [0.502, 9.185, 8.096], [0.308, 5.503, 17.615], [4.131, 3.852, 19.929], [1.654, 2.096, 21.687], [4.463, 5.601, 21.741], [9.713, 2.094, 21.741], [1.654, 5.599, 21.687], [8.797, 0.359, 15.931], [10.51, 9.509, 15.33], [3.02, 9.098, 20.214], [6.903, 9.1, 21.685], [5.608, 7.347, 21.315], [0.357, 3.844, 21.316], [4.131, 0.349, 19.93], [1.603, 7.349, 19.728], [0.356, 7.345, 21.315], [5.02, 0.31, 13.022], [2.839, 3.892, 16.202], [0.359, 0.344, 21.316], [8.271, 9.097, 20.214], [3.919, 5.482, 14.212], [4.583, 8.356, 14.637], [9.383, 0.346, 19.929], [3.987, 2.175, 16.257], [6.853, 7.345, 19.728], [2.59, 1.961, 18.072], [1.654, 9.097, 21.687], [0.857, 0.245, 16.82], [6.905, 5.6, 21.688], [6.498, 5.774, 15.807], [5.902, 9.471, 16.955], [2.548, 7.353, 14.016], [4.994, 7.157, 17.369], [-0.014, 8.103, 16.673], [1.33, 7.129, 17.641], [4.213, 5.479, 16.383], [3.02, 5.601, 20.214], [5.606, 0.347, 21.316], [4.462, 9.098, 21.74], [6.901, 2.097, 21.686], [4.064, 8.814, 16.496], [6.985, 7.504, 17.482], [9.714, 5.595, 21.738], [1.603, 3.848, 19.731], [7.705, 10.075, 12.699], [8.27, 2.095, 20.215], [8.27, 5.596, 20.213], [4.46, 2.101, 21.742], [8.144, 9.083, 18.135], [-0.059, 2.763, 17.078], [2.782, 7.037, 16.119], [9.381, 3.843, 19.93], [7.826, 2.119, 18.107], [3.02, 2.1, 20.214], [6.853, 0.347, 19.729], [6.022, 1.553, 15.82], [5.605, 3.849, 21.317], [9.723, 2.256, 15.372], [6.851, 3.849, 19.731], [3.554, 0.272, 16.809], [1.603, 0.35, 19.729], [9.382, 7.346, 19.926], [7.145, 3.954, 17.556], [0.299, 0.971, 14.114], [7.887, 3.348, 15.736], [7.413, 0.268, 17.336], [1.894, 9.025, 14.828], [4.132, 7.35, 19.927], [9.713, 9.095, 21.74], [1.408, 3.9, 17.646], [7.893, 5.709, 18.086], [5.979, 9.184, 13.448], [2.92, 5.55, 18.124], [3.04, 3.792, 10.939], [3.277, 1.774, 14.569], [5.226, 3.808, 17.144], [3.71, 1.494, 12.951], [3.927, 10.032, 10.571], [8.848, 5.795, 14.406], [6.867, 7.119, 13.383], [6.474, 6.585, 11.719], [7.458, 1.153, 12.479]]}, "run_times": ["melt and quench of 2 cells with the learned potential PET-MAD, 64 runs (153 atoms): 2,022 to 5,559 s each on 4 vCPUs (AMD EPYC, Intel Xeon).", "r²SCAN relaxation, 128 runs (153 atoms): 87 to 717 s each on 16 vCPUs (AMD EPYC, Intel Xeon).", "HSE06 single point, 4 runs (153 atoms): 352 to 826 s each on 16 vCPUs (AMD EPYC, Intel Xeon)."]}